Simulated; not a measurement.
{"formula": "Li4SeO5", "space_group": "C2/c", "property": "point defect", "of": {"defect": "Fe on Li's site", "site": ["Li", "8f", 0.1984, 0.3354, 0.1464]}, "method": {"name": "HSE06 supercell at one k-point, with the atoms held where r²SCAN left them after a search in PBEsol, and corrected for its size", "program": "VASP 6.6.1, with our DFT code for the band gap and the permittivities, and pydefect 0.10.1 for the correction", "known_error": "Twelve levels of V to Ni in five semiconductors, none an oxide or halide, lay 0.2 eV too near the valence band on average and up to 0.75."}, "notes": ["Only the nearest neighbours are listed, so longer bonds may be left out.", "The remaining notes are on the crystal's structure and ground state.", "The gap in r²SCAN is typically 20 to 30% too narrow, by our tests."], "caution": "Some of these results are doubtful; see the notes after them.", "structure": {"cell": {"a": 8.692, "b": 5.725, "c": 7.797, "beta": 98.22}, "sites": [["Li", "8f", 0.1063, 0.1717, 0.4432], ["Li", "8f", 0.1984, 0.3354, 0.1464], ["Se", "4e", 0, 0.6714, 0.25], ["O", "4e", 0, 0.3711, 0.25], ["O", "8f", 0.0889, 0.1785, 0.9265], ["O", "8f", 0.178, 0.3288, 0.6596]], "relaxed_in": "r²SCAN", "starting_structure": "a calculated one from the Materials Project"}, "values": {"host_band_gap_eV": 4.81, "stable_charges": null, "transition_levels": [{"charges": "+2/+1", "above_valence_band_eV": 1.69, "below_conduction_band_eV": 3.12}, {"charges": "+1/0", "above_valence_band_eV": 3.76, "below_conduction_band_eV": 1.04}, {"charges": "0/-1", "above_valence_band_eV": 3.86, "below_conduction_band_eV": 0.94}, {"charges": "-1/-3", "above_valence_band_eV": null, "below_conduction_band_eV": null}]}, "ground_state": {"method": "r²SCAN", "program": "our DFT code", "energy_above_hull_meV_per_atom": 0, "magnetic_order": "none"}, "notes_on_the_results": {"notes": ["Charges from +3 to −3 were calculated, in a supercell of 80 atoms whose images lie 9.7 Å apart. There, at one mean-value k-point, away from Γ, VASP relaxed 41 defect structures with PBEsol, and then, with r²SCAN, the best at each charge that the defect held. A relaxation stops, often at its first step in the second functional, once it is predicted to gain under 4 meV more in the first or 8 meV in the second, and that gain is counted. One that runs out of steps may have up to 50 meV left. The size correction (after Kumagai and Oba) uses a static permittivity of 5.8 to 12.8 by axis. Of two sites it is on the one that is lowest at a charge of +1, by 0.96 eV in PBEsol. Its other charges were started only there, and on another site its levels may differ.", "VASP then ran HSE06 on seven of the defect's structures and on the perfect cell, with the atoms held. Those are the states that were stable in r²SCAN or might become so, with any other spin that lay lowest in PBEsol but that neither of the two could hold, and the hybrid hasn't tested any other charge. The valence-band top is the perfect cell's highest level, moved by r²SCAN's step from its k-point to the true top, and the gap of 4.8 eV is HSE06's by our DFT code.", "The study in r²SCAN has these doubts. At a charge of −2, but for the move of the conduction-band bottom to HSE06's, electrons are bound hardly more deeply than in the perfect crystal, if at all, and may lie on the host. So that charge isn't counted. Whether a charge more negative than −1 is stable isn't known, since that turns on an energy that this method can't give. The hybrid ran only on its structures, so a level beside a charge of −2 isn't settled here either.", "As the Fermi level rises through the gap, the defect's charge seems to go from +2 to +1, then 0, then −1, then −3. (+2/+1) lies 1.69 eV above the valence-band top and 3.12 eV below the conduction-band bottom. (+1/0) lies 3.76 eV above the valence-band top and 1.04 eV below the conduction-band bottom. (0/−1) lies 3.86 eV above the valence-band top and 0.94 eV below the conduction-band bottom. (−1/−3) isn't settled, and came out 4.69 eV above the valence-band top and 0.12 eV below the conduction-band bottom. It takes more than one electron at once, but there the charge −2 lies 0.09 eV higher, so near that a negative U isn't shown.", "Counting from the valence-band top, the study from r²SCAN's energies, in the same gap, has (+2/+1) at 1.78 eV; (+1/−1) at 3.27 eV; (−1/−2) at 4.50 eV; (−2/−3) at 4.56 eV. Not all of that study's levels are settled.", "At a charge of +1, with four unpaired electrons and 91% of the atoms' spin on one Fe, it has 5 O at 1.94 to 2.07 Å, where Li had 5 O at 1.93 to 2.05 Å. At a charge of 0, with five unpaired electrons and 84% of the atoms' spin on one Fe, it has 5 O at 1.74 to 2.05 Å, where Li had 5 O at 1.93 to 2.05 Å, and one O atom has moved 0.9 Å off its site. At a charge of +2, with five unpaired electrons and 86% of the atoms' spin on one Fe, it has 5 O at 1.89 to 2.02 Å, where Li had 5 O at 1.93 to 2.05 Å. At a charge of −1, with four unpaired electrons and 83% of the atoms' spin on one Fe, it has 5 O at 1.71 to 2.05 Å, where Li had 5 O at 1.93 to 2.05 Å, and 2 O atoms have moved 0.7 to 0.9 Å off their sites. At a charge of −3, with four unpaired electrons and 85% of the atoms' spin on one Fe, it has 5 O at 1.75 to 2.00 Å, where Li had 5 O at 1.93 to 2.05 Å, and lies 0.5 Å off the site, and 2 O atoms have moved 0.7 to 0.8 Å off their sites.", "At a charge of −2, HSE06 leaves a force of 1.2 eV/Å, net of any in the perfect cell, on an atom of a localised state that misses being stable by 0.09 eV, so that state might gain up to some tenths of an eV by relaxing.", "Where Fe has a partly filled d or f shell, its levels are less sure, since its structures and spins come from semilocal functionals, and a hybrid too can misplace such a shell. That near the conduction-band bottom, and at so high a charge, (−1/−3) may not lie in the gap at all, given the error of the correction for the cell's size.", "In r²SCAN another spin lay about as low at a charge of −2. The hybrid may not have been run with that spin, so such a charge may be more stable than it seems here.", "The charge 0 is stable by only 0.05 eV, which is within this method's error, so it may not be stable at all. HSE06 often makes so wide a gap too narrow, by a few tenths of an eV or, in the widest, by over 2 eV, so levels may lie further from one edge or both than is given, and one just inside the true gap may be missed.", "The remaining notes are on the crystal's structure and ground state.", "Learned potentials relaxed some other structures of this formula and put them higher, and DFT didn't calculate them, so one may still be lower."]}, "run_times": {"this_property": ["Our DFT code, r²SCAN single point (20 atoms, 48 k-points): 14 s on 4 vCPUs (Intel Xeon Platinum 8175M).", "Our DFT code, HSE06 single point with band energies (20 atoms, 30 k-points, bands at 2 k-points): 23 s on 16 vCPUs (AMD EPYC).", "Our DFT code, r²SCAN single point with band energies (20 atoms, 108 k-points, bands at 4 k-points): 7 s on 4 vCPUs (AMD EPYC).", "Our DFT code, r²SCAN DFPT Γ-point phonons, permittivity and Born charges with their ground state (20 atoms, 48 k-points, further k-points of its own for the field's response): 25 s on 16 vCPUs (AMD EPYC).", "pydefect, finite-size charge corrections, 52 runs: 1 to 3 s each on 4 vCPUs, summing to 2.0 min.", "Its runs, timed or not, include those on the perfect crystal, and the semilocal search for the defect's structures."]}}